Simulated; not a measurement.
{"material": "amorphous SiO₂/largely crystalline HfO₂ with an oxide layer of 75% Mo and 25% La", "family": "dipole layers between amorphous silica and largely crystalline hafnia", "design": {"dopant": "Mo", "codopant": "La", "share": 25}, "added_cations_1e14_per_cm2": {"La": 1.81, "Mo": 5.44}, "method": "Learned potentials made this structure. NEP89 quenched the two films, and PET-MAD relaxed them, and then, with every mass set to 25 u, melted the middle of the stack at 5000 K, held it at 3200 K for 4.5 ps, cooled it to 1400 K in 9 ps and then to 100 K, and relaxed it. r²SCAN at 500 eV (PAW, Γ point, dipole correction) then relaxed it for up to 12 steps, towards 0.12 eV/Å. Atoms tagged 0 stayed where the potentials put them, and those tagged 2 moved as one body. The undoped stacks' and crystalline oxides' values were calculated beforehand in the DFT code, with the same PAW files. A threshold shift is the vacuum step of a blank, which is the same stack with a layer of HfO₂, less this stack's.", "check_against_measurements": "This method missed its check: for six elements, differences between mean shifts were 0.32 V off, where 0.25 was allowed and predicting no change gives 0.44. That supports a large change's direction, and not its size. The other quantities are unchecked. No measured shift was compared for Mo.", "limits": "There is no silicon channel, gate metal or fixed charge, and the layer was put at the interface by hand. The potentials have no explicit long-range electrostatics. PET-MAD's energies favour large dipoles more than r²SCAN's do, so it probably exaggerates differences between layers. The slab's free faces can set its gap. The melt's height is fixed by an assumed volume for each oxide, which the added thickness mostly repeats.", "note": "This is one small glass. Its step scatters from glass to glass by 0.6 to 1.2 V, depending on the layer, so only the mean of many is a prediction. A state's shares are as the DFT code divides it among the atoms, and another division would give other shares.", "zero_of_the_shifts": "The blank only adds HfO₂ to HfO₂, which should shift nothing, yet its vacuum step lies 0.26 ± 0.05 V from that of the stack with no layer, for an unknown cause. So the zero of these shifts is unsure by about that much, and those from the blank were mostly more negative than the measured ones.", "threshold_shift_of_all_cells_V": {"mean": -0.326, "standard_error": 0.084, "cells": 125, "mean_from_the_stack_with_no_layer": -0.053}, "r2SCAN": {"vacuum_step_hafnia_less_silica_eV": -0.913, "slab_gap_eV": 2.98, "highest_filled_state_shares": {"O": 0.95, "Si": 0.0, "Hf": 0.04, "Mo": 0.01, "La": 0.0}, "lowest_empty_state_shares": {"O": 0.38, "Si": 0.0, "Hf": 0.02, "Mo": 0.57, "La": 0.03}, "threshold_shift_V": -0.258, "largest_force_left_eV_per_angstrom": 0.098, "dopants": {"La": {"effective_coordination_number": 5.29, "oxygen_bond_angstrom": 2.424, "share_of_its_oxygens_on_Si": 0.0, "share_of_its_oxygens_on_Hf": 0.45}, "Mo": {"effective_coordination_number": 3.99, "oxygen_bond_angstrom": 1.794, "share_of_its_oxygens_on_Si": 0.0, "share_of_its_oxygens_on_Hf": 0.5}}, "Si_O_Si_bridges": 48, "oxygens_on_one_Si": 0, "O_O_bonds": 0}, "structure_from_the_learned_potentials": {"cell_angstrom": [10.5, 10.5, 30.0], "elements": "O O O O O Si Si O O O O O O O Si O O Si O O O Si Si Si Si O O Si O O O Si O Si O O O O O O O Si O O O Si O Si O O Si Si O O Si O Si O O Si Si O O O Si O Si O O Si O Si Hf Hf Hf Hf Hf O O O O Hf O O Hf O Hf Hf Hf O O O O Hf O Hf O O O O O O O O O O O O O O O Hf Hf O Hf O Hf O O O Hf O Hf O O O O Hf O Hf O Hf Hf Hf O O O O O O O O O Hf O O O O Mo La O O O O O Mo O O La Mo O O O O O O Mo O O Mo Mo O O", "tags": "11101111001111100001111010001011000001101101100001000001001011000110000121212121212221212211122211122221221121121221221211112211111121221221221111111111111111111111111111111", "positions_angstrom": [[2.88, 8.611, 12.371], [2.345, 7.488, 10.082], [2.138, 4.585, 9.818], [6.349, 4.383, 5.536], [7.074, 8.942, 9.137], [3.104, 7.255, 11.499], [1.886, 4.5, 11.414], [4.698, 7.154, 11.228], [3.03, 7.819, 5.888], [0.044, 4.913, 8.266], [10.338, 0.298, 9.732], [8.076, 3.575, 11.857], [8.598, 9.889, 11.428], [6.117, 5.067, 11.28], [2.424, 10.062, 11.784], [4.617, 9.996, 6.056], [5.6, 1.878, 5.542], [1.66, 4.864, 8.322], [2.139, 3.711, 7.29], [2.807, 3.282, 11.916], [7.383, 7.486, 11.247], [6.547, 3.52, 11.25], [2.456, 8.813, 9.161], [7.954, 4.515, 5.8], [6.114, 6.566, 10.719], [3.749, 8.804, 8.237], [10.024, 2.492, 7.222], [2.183, 3.877, 5.669], [5.422, 2.651, 12.059], [4.959, 3.397, 7.615], [0.824, 10.201, 12.129], [9.529, 3.203, 11.225], [3.728, 3.622, 5.239], [8.817, 10.15, 5.936], [9.662, 0.844, 5.204], [1.021, 2.878, 5.074], [1.15, 9.013, 8.234], [1.553, 3.769, 14.639], [6.276, 6.503, 9.094], [2.187, 6.271, 7.727], [0.268, 4.184, 11.691], [3.938, 2.182, 11.526], [5.723, 0.973, 8.014], [9.511, 8.347, 9.622], [2.581, 10.059, 10.17], [6.803, 7.678, 8.087], [1.872, 5.429, 5.261], [10.202, 9.527, 8.718], [5.679, 7.827, 6.918], [3.389, 0.803, 12.207], [5.149, 3.364, 5.987], [10.038, 2.383, 5.594], [9.385, 9.998, 7.437], [8.171, 4.303, 7.415], [5.798, 0.552, 6.432], [6.541, 2.921, 9.728], [9.48, 3.697, 8.163], [8.848, 3.365, 5.054], [9.854, 1.756, 11.889], [4.233, 8.568, 6.723], [8.109, 8.683, 10.409], [9.323, 3.119, 9.645], [7.244, 10.468, 6.053], [8.555, 5.945, 5.283], [9.135, 7.288, 6.003], [4.105, 2.093, 9.886], [5.314, 2.338, 8.812], [8.223, 7.359, 7.362], [0.26, 7.228, 6.18], [1.817, 6.752, 6.216], [8.934, 8.699, 5.201], [10.016, 0.238, 11.324], [0.941, 1.306, 24.51], [5.084, 4.797, 20.819], [3.535, 3.056, 23.425], [10.429, 8.343, 20.861], [8.783, 6.556, 23.402], [3.725, 3.089, 21.234], [2.419, 4.805, 23.13], [6.311, 10.17, 20.662], [7.664, 4.807, 23.117], [2.497, 3.106, 19.439], [4.906, 3.06, 24.899], [7.348, 10.05, 24.935], [6.2, 1.304, 24.521], [9.134, 9.967, 21.229], [3.536, 6.558, 23.422], [7.638, 3.013, 19.772], [8.781, 10.056, 23.401], [2.092, 3.054, 24.946], [10.075, 3.173, 17.284], [3.889, 8.347, 19.477], [6.786, 6.58, 17.452], [6.2, 4.806, 24.519], [10.15, 3.056, 24.877], [0.945, 4.803, 24.512], [1.064, 6.527, 21.108], [0.97, 1.114, 18.991], [6.383, 1.492, 19.156], [4.945, 1.312, 22.94], [4.946, 8.306, 22.938], [7.349, 6.556, 24.933], [2.091, 6.556, 24.939], [3.861, 10.092, 21.305], [7.665, 8.305, 23.114], [10.192, 1.309, 22.92], [6.252, 3.03, 21.205], [9.011, 3.06, 21.316], [10.193, 8.31, 22.922], [6.273, 6.52, 20.909], [7.74, 9.577, 15.025], [6.202, 8.303, 24.517], [7.704, 6.337, 19.413], [7.348, 3.057, 24.935], [0.944, 8.307, 24.51], [3.789, 6.526, 21.295], [3.534, 10.059, 23.422], [4.904, 10.059, 24.894], [7.238, 8.362, 19.512], [2.09, 10.057, 24.943], [2.529, 10.013, 19.561], [9.033, 6.598, 21.082], [5.041, 1.339, 20.803], [3.572, 1.332, 19.392], [10.151, 6.557, 24.876], [4.905, 6.558, 24.898], [1.136, 4.917, 19.134], [5.331, 8.347, 20.84], [1.19, 5.31, 16.64], [2.526, 6.621, 19.621], [6.698, 3.942, 16.24], [10.419, 4.806, 20.814], [8.782, 3.057, 23.402], [10.35, 1.204, 20.821], [2.417, 1.308, 23.127], [10.193, 4.804, 22.924], [9.022, 4.568, 19.265], [2.42, 8.31, 23.129], [4.943, 4.811, 22.939], [1.244, 8.319, 19.337], [10.149, 10.062, 24.876], [7.664, 1.305, 23.124], [9.506, 6.695, 18.175], [9.999, 1.036, 17.529], [1.011, 3.006, 20.842], [7.925, 1.281, 17.007], [1.144, 10.103, 21.087], [3.672, 4.815, 19.348], [7.331, 10.225, 18.875], [9.766, 2.996, 14.75], [2.457, 9.888, 17.459], [6.28, 9.804, 17.633], [2.733, 7.001, 17.567], [10.363, 1.091, 15.633], [0.472, 8.222, 16.002], [6.041, 5.507, 16.137], [3.22, 8.373, 15.185], [4.001, 2.789, 14.943], [8.69, 7.85, 16.204], [2.95, 3.815, 15.741], [6.726, 6.284, 14.765], [8.878, 1.373, 19.363], [6.5, 4.649, 19.272], [5.475, 0.742, 15.431], [2.611, 3.062, 17.333], [2.409, 5.894, 12.089], [7.155, 0.73, 15.402], [9.179, 5.305, 15.974], [9.017, 9.689, 18.07], [10.202, 5.044, 17.445], [2.201, 8.36, 16.531], [7.771, 1.868, 14.189], [4.186, 5.298, 15.944]]}, "structure_after_r2SCAN": {"cell_angstrom": [10.5, 10.5, 30.0], "elements": "O O O O O Si Si O O O O O O O Si O O Si O O O Si Si Si Si O O Si O O O Si O Si O O O O O O O Si O O O Si O Si O O Si Si O O Si O Si O O Si Si O O O Si O Si O O Si O Si Hf Hf Hf Hf Hf O O O O Hf O O Hf O Hf Hf Hf O O O O Hf O Hf O O O O O O O O O O O O O O O Hf Hf O Hf O Hf O O O Hf O Hf O O O O Hf O Hf O Hf Hf Hf O O O O O O O O O Hf O O O O Mo La O O O O O Mo O O La Mo O O O O O O Mo O O Mo Mo O O", "tags": "11101111001111100001111010001011000001101101100001000001001011000110000121212121212221212211122211122221221121121221221211112211111121221221221111111111111111111111111111111", "positions_angstrom": [[2.892, 8.605, 12.377], [2.345, 7.49, 10.087], [2.165, 4.578, 9.803], [6.349, 4.383, 5.536], [7.078, 8.941, 9.131], [3.09, 7.241, 11.513], [1.853, 4.499, 11.391], [4.684, 7.114, 11.228], [3.03, 7.819, 5.888], [0.044, 4.913, 8.266], [10.339, 0.298, 9.723], [8.039, 3.468, 11.921], [8.618, 9.852, 11.422], [6.189, 5.068, 11.261], [2.434, 10.053, 11.797], [4.617, 9.996, 6.056], [5.6, 1.878, 5.542], [1.66, 4.864, 8.322], [2.139, 3.711, 7.29], [2.751, 3.27, 11.918], [7.375, 7.48, 11.232], [6.523, 3.505, 11.255], [2.456, 8.811, 9.167], [7.954, 4.515, 5.8], [6.106, 6.563, 10.71], [3.749, 8.804, 8.237], [10.024, 2.492, 7.222], [2.183, 3.877, 5.669], [5.357, 2.707, 12.066], [4.959, 3.397, 7.615], [0.829, 10.193, 12.119], [9.508, 3.186, 11.236], [3.728, 3.622, 5.239], [8.817, 10.15, 5.936], [9.662, 0.844, 5.204], [1.021, 2.878, 5.074], [1.15, 9.013, 8.234], [0.561, 2.709, 14.421], [6.26, 6.509, 9.085], [2.187, 6.271, 7.727], [0.243, 4.186, 11.609], [3.899, 2.192, 11.512], [5.723, 0.973, 8.014], [9.514, 8.336, 9.609], [2.579, 10.051, 10.178], [6.803, 7.678, 8.087], [1.872, 5.429, 5.261], [10.202, 9.527, 8.718], [5.679, 7.827, 6.918], [3.396, 0.803, 12.18], [5.149, 3.364, 5.987], [10.038, 2.383, 5.594], [9.385, 9.998, 7.437], [8.171, 4.303, 7.415], [5.798, 0.552, 6.432], [6.523, 2.897, 9.74], [9.48, 3.697, 8.163], [8.848, 3.365, 5.054], [9.789, 1.716, 11.873], [4.233, 8.568, 6.723], [8.114, 8.668, 10.402], [9.27, 3.136, 9.651], [7.244, 10.468, 6.053], [8.555, 5.945, 5.283], [9.135, 7.288, 6.003], [4.079, 2.105, 9.874], [5.3, 2.334, 8.812], [8.223, 7.359, 7.362], [0.26, 7.228, 6.18], [1.817, 6.752, 6.216], [8.934, 8.699, 5.201], [10.023, 0.21, 11.312], [-0.307, 0.19, 24.324], [3.837, 3.688, 20.634], [2.287, 1.941, 23.239], [9.185, 7.223, 20.668], [7.535, 5.44, 23.216], [2.478, 1.974, 21.06], [1.171, 3.689, 22.943], [5.068, 9.037, 20.511], [6.416, 3.691, 22.931], [1.246, 1.993, 19.288], [3.658, 1.945, 24.712], [6.1, 8.935, 24.749], [4.952, 0.189, 24.335], [7.868, 8.858, 21.006], [2.288, 5.442, 23.236], [6.388, 1.906, 19.597], [7.533, 8.94, 23.215], [0.844, 1.938, 24.76], [8.876, 2.132, 17.183], [2.656, 7.247, 19.284], [5.601, 5.421, 17.252], [4.952, 3.69, 24.332], [8.902, 1.94, 24.691], [-0.303, 3.688, 24.326], [-0.18, 5.434, 20.935], [-0.266, 0.02, 18.814], [5.174, 0.343, 18.984], [3.697, 0.197, 22.754], [3.698, 7.191, 22.752], [6.101, 5.44, 24.747], [0.843, 5.441, 24.753], [2.604, 8.975, 21.118], [6.417, 7.19, 22.928], [8.944, 0.194, 22.734], [4.997, 1.913, 21.018], [7.755, 1.923, 21.122], [8.945, 7.194, 22.736], [5.025, 5.421, 20.703], [6.94, 8.534, 14.656], [4.954, 7.188, 24.331], [6.455, 5.219, 19.226], [6.1, 1.942, 24.749], [-0.304, 7.191, 24.323], [2.55, 5.432, 21.11], [2.286, 8.944, 23.235], [3.656, 8.944, 24.707], [6.033, 7.264, 19.281], [0.842, 8.941, 24.756], [1.283, 8.911, 19.368], [7.777, 5.487, 20.915], [3.803, 0.212, 20.619], [2.336, 0.229, 19.217], [8.903, 5.442, 24.69], [3.657, 5.442, 24.712], [-0.113, 3.844, 18.969], [4.065, 7.235, 20.667], [-0.024, 4.217, 16.454], [1.288, 5.518, 19.432], [5.604, 2.961, 15.699], [9.168, 3.714, 20.638], [7.534, 1.941, 23.216], [9.09, 0.087, 20.617], [1.169, 0.193, 22.941], [8.945, 3.689, 22.738], [7.763, 3.481, 19.104], [1.172, 7.194, 22.942], [3.695, 3.695, 22.753], [0.01, 7.214, 19.153], [8.901, 8.946, 24.689], [6.416, 0.19, 22.938], [8.296, 5.633, 18.069], [8.83, 0.015, 17.27], [-0.256, 1.905, 20.657], [6.894, 0.418, 16.422], [-0.115, 8.995, 20.898], [2.422, 3.706, 19.186], [6.172, 9.113, 18.75], [8.733, 2.048, 14.591], [1.258, 8.766, 17.273], [5.223, 8.829, 17.393], [1.545, 5.889, 17.384], [9.445, 0.136, 15.461], [-0.734, 7.092, 15.847], [4.892, 4.494, 15.824], [1.96, 7.222, 14.955], [2.92, 1.567, 15.019], [7.483, 6.806, 16.056], [1.854, 2.695, 15.628], [5.516, 5.472, 14.549], [7.611, 0.257, 19.124], [5.246, 3.528, 19.084], [4.642, -0.357, 14.672], [1.353, 2.006, 17.205], [2.373, 5.883, 12.074], [6.314, -0.302, 14.836], [7.98, 4.3, 15.832], [7.816, 8.677, 17.819], [9.004, 3.994, 17.294], [0.994, 7.238, 16.343], [7.031, 0.785, 13.607], [3.043, 4.206, 15.716]]}, "run_times": ["melt and quench of 2 cells with the learned potential PET-MAD, 64 runs (173 atoms): 2,351 to 5,609 s each on 4 vCPUs (AMD EPYC, Intel Xeon).", "r²SCAN relaxation, 127 runs (173 atoms): 161 to 933 s each on 16 vCPUs (AMD EPYC, Intel Xeon).", "HSE06 single point, 4 runs (173 atoms): 524 to 1,061 s each on 16 vCPUs (AMD EPYC, Intel Xeon)."]}